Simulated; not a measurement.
{"formula": "Pr2Co15Ga2", "space_group": "R-3m", "property": "magnetic ground state among collinear orders", "method": {"name": "r²SCAN", "program": "our DFT code", "known_error": "On metals of V to Ni other than oxides and halides in our tests, it told rightly whether a magnet has a net moment or is an antiferromagnet in 82 of 96, made strong magnets' net moments 14% too large on average, and gave moments to 13 of 22 that have no magnetic order. Its competing phases and elements may have used any of our builds. Put on one zero, their energies agreed within 0.13 meV per atom in nine of ten, but about one magnetic run in fifty ended in another state."}, "notes": ["The moments are spins alone, and a site's is that within a sphere whose radius is about 0.4 of its atom's shortest bond.", "A label such as Co1 counts that element's sites, in the structure's order.", "Moments that are too large can reverse the polarisation's sign, as they do in iron.", "Pr is calculated as trivalent, with its 4f electrons held in the core, so their moment and levels are left out. Its PAW file is pslibrary's, regenerated with an added f projector that was set by agreement with VASP.", "r²SCAN puts the magnetic metals Cr, Fe and Co too low in energy beside many of their compounds, so one that has been made can seem unstable, most of all where that element is among its competing phases.", "In our tests r²SCAN made most magnetic metals' net moments too large, a few by over half. A weak moment can be several times too large, and even a large one may not be real."], "caution": "Some of these results are doubtful; see the notes after them.", "values": {"magnetic_order_without_4f_moments": "ferromagnetic", "kind_of_order_is_decided_in_this_method": true, "net_moment_without_4f_moments_μB_per_formula_unit": 23.9, "magnetisation_without_4f_moments_T": 1.1, "site_moments_without_4f_moments_μB": {"Pr": -0.22, "Co1": 1.81, "Co2": 1.85, "Co3": 1.78, "Ga": -0.04}, "spin_polarisation_at_fermi_level_percent_without_4f_moments": -51, "list_of_orders": [{"order": "parallel spins", "energy_meV_per_magnetic_atom": 0}, {"order": "spins opposed in none of the Co2–Co2 pairs at 2.38 Å, half of the Co1–Co2 pairs at 2.40 Å and none of the Co1–Co3 pairs at 2.44 Å", "energy_meV_per_magnetic_atom": 134}, {"order": "spins opposed in none of the Co2–Co2 pairs at 2.38 Å, none of the Co1–Co2 pairs at 2.40 Å and all of the Co1–Co3 pairs at 2.44 Å", "energy_meV_per_magnetic_atom": 169}, {"order": "spins opposed in all of the Co2–Co2 pairs at 2.38 Å, half of the Co1–Co2 pairs at 2.40 Å and none of the Co1–Co3 pairs at 2.44 Å", "energy_meV_per_magnetic_atom": 187}]}, "structure": {"cell": {"a": 8.429, "c": 12.337}, "sites": [["Pr", "6c", 0, 0, 0.3516], ["Co", "9d", 0.5, 0, 0.5], ["Co", "18f", 0.2824, 0, 0], ["Co", "18h", 0.1666, 0.8334, 0.1819], ["Ga", "6c", 0, 0, 0.1042]], "relaxed_in": "r²SCAN", "starting_structure": "a calculated one from the Materials Project"}, "ground_state": {"method": "r²SCAN", "program": "our DFT code", "energy_above_hull_meV_per_atom": 119}, "notes_on_the_results": {"notes": ["By their coarse meshes of k-points, the list's energies can be several meV off.", "The polarisation is averaged over about 0.1 eV, and is negative since it favours the minority spin.", "This is the lowest state found from 13 collinear starts. The list's distances and energies, per Co, are from rougher runs with fewer k-points, on the structure relaxed from parallel spins. With the two compared states relaxed and with the full k-points, the best other state lies 118 meV per Co higher. The list leaves out further states, from +201 up."]}}